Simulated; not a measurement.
{"material": "amorphous Hf₇₆Ta₁₇Zr₇ oxide", "nominal_atomic_percent": {"Hf": 24.64, "O": 67.59, "Ta": 5.51, "Zr": 2.27}, "how_its_cells_were_made": "The learned potential PET-MAD-S 1.6 cooled 6 melts of about 101 atoms (starting temperature 4100 to 4500 K) at 90 to 99 K/ps, with its pressure corrected to DFT's, to 45% of their starting temperature, and then to 300 K in a few ps. VASP, in r²SCAN+rVV10 without spin, then relaxed each glass's atoms and volume at 0 K. Springs kept the hot anions from pairing. So fast a quench leaves more disorder than a real glass has, and the composition may really crystallise or unmix.", "cell": "Number 4 of 6. One cell's values scatter about the glass's.", "atoms_in_the_cell": {"Hf": 24, "O": 67, "Ta": 6, "Zr": 2}, "structure": {"method": "A learned potential's quench, last relaxed in r²SCAN+rVV10 by our DFT code.", "cubic_cell_side_angstrom": 10.648, "positions_angstrom": {"Hf": [[4.97, 3.88, 3.28], [7.27, 0.98, 8.89], [8.92, 9.44, 6.9], [2.8, 0.34, 9.78], [1.88, 4.35, 4.06], [10.32, 1.68, 5.86], [6.23, 8.39, 5.07], [3.71, 5.94, 6.3], [4.59, 8.73, 8.29], [2.6, 3.94, 0.67], [0.6, 7.25, 3.34], [7.11, 1.4, 5.34], [7.05, 6.76, 8.44], [8.02, 4.9, 5.37], [3.98, 6.99, 3.24], [0.68, 1.4, 2.81], [3.98, 0.08, 3.4], [5.4, 1.7, 0.9], [8.74, 9.97, 3.05], [9.94, 9.9, 10.51], [2.34, 3.18, 7.76], [5.91, 3.74, 8.18], [6.32, 8.99, 0.88], [7.98, 6.8, 2.71]], "O": [[6.57, 3.4, 4.49], [3.55, 1.71, 8.49], [8.65, 9.81, 8.83], [6.88, 3.08, 1.62], [7.1, 6.9, 0.92], [3.18, 5.09, 2.51], [5.01, 6.71, 5.05], [8.83, 6.82, 9.29], [10.08, 0.48, 4.23], [9.2, 1.35, 10.05], [9.45, 8.17, 3.56], [4.93, 9.26, 6.38], [4.66, 3.81, 1.04], [10.29, 10.57, 1.76], [2.89, 10.4, 5.32], [7.56, 6.73, 4.75], [3.82, 4.25, 4.87], [7.59, 1.11, 3.3], [0.92, 2.58, 4.62], [9.75, 2.55, 2.03], [3.41, 1.75, 0.4], [6.92, 8.64, 3.0], [0.66, 5.94, 8.76], [1.27, 5.64, 0.6], [2.92, 10.07, 7.76], [2.31, 7.48, 6.95], [0.25, 10.5, 6.72], [8.38, 4.84, 3.26], [4.64, 1.97, 2.86], [10.45, 8.04, 6.83], [4.04, 4.34, 7.7], [0.92, 0.25, 9.86], [4.95, 10.37, 1.63], [6.34, 5.18, 9.55], [1.46, 3.26, 9.68], [4.53, 8.83, 3.8], [8.44, 0.87, 6.89], [5.25, 0.7, 5.02], [9.62, 4.39, 10.38], [6.87, 5.11, 7.0], [2.47, 6.47, 4.52], [2.19, 7.75, 2.2], [7.75, 9.91, 5.14], [3.33, 9.0, 9.97], [4.54, 7.53, 1.23], [0.43, 8.11, 10.47], [6.02, 2.41, 9.68], [8.36, 9.26, 1.08], [1.77, 4.83, 6.44], [8.8, 2.81, 5.07], [5.99, 2.02, 7.0], [6.1, 8.21, 9.58], [1.69, 3.15, 2.28], [8.22, 3.04, 8.41], [0.23, 5.47, 4.09], [6.7, 0.24, 0.04], [3.56, 5.71, 10.32], [9.78, 6.59, 1.7], [5.49, 10.61, 8.33], [4.91, 6.86, 7.72], [1.11, 8.71, 4.6], [7.39, 8.1, 6.95], [0.24, 2.67, 7.57], [2.23, 0.26, 2.62], [5.75, 5.72, 2.74], [2.97, 2.05, 6.21], [9.59, 5.32, 6.56]], "Ta": [[1.66, 9.27, 6.24], [0.48, 6.24, 7.0], [10.19, 6.25, 10.53], [8.21, 2.96, 2.87], [4.21, 0.69, 6.73], [9.87, 2.9, 9.28]], "Zr": [[5.42, 5.71, 0.62], [2.53, 7.35, 0.29]]}}, "density": {"method": "The volume that VASP's r²SCAN+rVV10 gave after the learned potential's quench.", "known_error": "It was 4% from the measured density (root mean square) in 45 oxide glasses and dense films.", "g_per_cm3": 9.11}, "thermal_conductivity": {"method": "Calculated by the harmonic theory of Allen and Feldman, in r²SCAN+rVV10 without spin, by our plane-wave PAW DFT code. That relaxed the cell's atoms again at its volume, to 0.003 eV/Å, and found its force constants by perturbation theory, at 500 eV and Γ. They were interpolated to 4×4×4 wavevectors, with the long-ranged forces of the Born charges. A mode's diffusivity sums its couplings to the others by the heat flux, and we gave that sum's delta function a Gaussian's standard deviation of 1.1 meV, which is four spacings of the lower half of the modes. The modes have Bose–Einstein statistics, and the structure is frozen at every temperature. Anharmonicity, the long free paths of sound waves, any electrons' heat and a film's interfaces are left out.", "known_error": "It usually reads low, and it failed its check on films. For about 55 bulk oxide glasses at room temperature, it gave a median 0.8 of the measured value, and 0.65 to 1.1 for eight in ten. About a quarter of those were measured as diffusivities, which we multiplied by our own heat capacities. For 19 oxide and nitride films the median was 0.8 too, but that range was 0.5 to 1.6, and it predicted the changes between one laboratory's films no better than assuming none. In–Zn and In–Ga–Zn oxides read 0.45 to 0.75, and no oxide of Hf or Zr could be checked. Other temperatures are nearly unchecked, and the cold values can be much lower still, as Si₃N₄'s was at 100 K.", "at_300_k_w_per_m_k": 0.876, "along_x_y_and_z_at_300_k_w_per_m_k": [0.863, 0.92, 0.844], "by_temperature_w_per_m_k": {"100 K": 0.428, "150 K": 0.592, "200 K": 0.717, "250 K": 0.809, "300 K": 0.876, "400 K": 0.961, "500 K": 1.01, "600 K": 1.04}}, "dielectric_response": {"method": "Perturbation theory in r²SCAN+rVV10 by our DFT code, on a shifted 2×2×2 mesh, with the ions' part from the harmonic modes at Γ. One soft mode can dominate that part in a cell.", "known_error": "These weren't themselves checked against measurements. In 356 oxide cells both constants were a median 2% above those of a method in VASP, whose static constant erred by about 25% against measured oxides. That one was 1.6 to 1.8 times too high for five of nine films with much La or Zr, and only 0.4 to 0.6 of the four highest measured constants, those of Nb₂O₅, SrTa₂O₆, LaLuO₃ and a bismuth borate.", "electronic_dielectric_constant": 4.48, "static_dielectric_constant": 18.5, "mean_born_charges_e": {"Hf": 5.12, "O": -2.49, "Ta": 5.74, "Zr": 4.89}}, "run_times": ["r²SCAN+rVV10 relaxation, perturbation theory with a field and Allen–Feldman sums in our DFT code (99 atoms): 731 s on 16 vCPUs (AMD EPYC)."]}